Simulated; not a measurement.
{"formula": "Cd2GeO4", "space_group": "Pnma", "property": "band gap", "method": {"name": "HSE06, without phonons or spin–orbit coupling, but for the values that name the coupling", "program": "dft", "known_error": "In our tests on 31 oxides and halides of Zn, Cd, Ga, In, Ge, Sn or Sb, HSE06's gap was nearly always narrower than the measured one, by 0.55 eV on average."}, "structure": {"cell": {"a": 11.179, "b": 6.597, "c": 5.22}, "sites": [["Cd", "4a", 0, 0, 0], ["Cd", "4c", 0.2197, 0.25, 0.4883], ["Ge", "4c", 0.4017, 0.25, 0.933], ["O", "4c", 0.0471, 0.25, 0.7105], ["O", "4c", 0.4038, 0.25, 0.2668], ["O", "8d", 0.1652, 0.539, 0.2801]], "relaxed_in": "r²SCAN", "starting_structure": "a measured one from the Crystallography Open Database"}, "values": {"band_gap_eV": 2.81, "gap_type": "direct", "valence_top_at": "Γ", "conduction_bottom_at": "Γ", "least_direct_gap_eV": 2.81, "band_gap_with_spin_orbit_eV": 2.81}, "measured": ["The measured optical gap is 3.15 eV, taken as an indirect transition, at an unstated temperature, from photoelectrolysis spectra, taken here to be of the form with space group Pnma (Koffyberg and Benko, Applied Physics Letters, 1980).", "A measured optical gap includes the effect of vibrations, which usually narrow it, by as much as 1 eV in the widest gaps. The exciton's binding lowers it too, and only some calculations include that. It can lie above a calculated one where the gap is indirect or forbidden, or where it is read from a Tauc plot, which depends on the kind of transition that is assumed.", "Measured: band gap 3.15 eV (indirect)."], "ground_state": {"method": "r²SCAN", "program": "dft", "energy_above_hull_meV_per_atom": 0, "band_gap_eV": 1.75, "magnetic_order": "none"}, "notes_on_the_results": {"notes": ["Spin–orbit coupling doesn't change the gap in r²SCAN on this structure, and so is taken not to change HSE06's."]}, "run_times": {"this_property": ["HSE06 single point with band energies (28 atoms, 30 k-points, bands at 7 k-points): 45 s on 16 vCPUs (AMD EPYC).", "r²SCAN+SOC single point with band energies (28 atoms, 24 k-points, with a search for the band edges over many further k-points): 30 s on 16 vCPUs (Intel Xeon).", "Together these used 20 vCPU-minutes.", "Of these, the runs added for a study of the band edges with spin–orbit coupling (methods run: r²SCAN+SOC) used 8.0 vCPU-minutes.", "A calculation may also rest on runs that weren't added for it."]}}